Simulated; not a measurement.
{"formula": "Sc4BiSb2Te", "space_group": "P2/m", "property": "Mössbauer parameters", "of": {"nucleus": "121Sb"}, "method": {"name": "r²SCAN+rVV10", "program": "dft", "known_error": "In our tests its isomer shifts missed 16 measured ones by 0.5 mm/s on average, and its quadrupole couplings missed 83 measured ones of various elements, three of them Sb's, by 10% in the median."}, "notes": ["The parameters are for atoms at rest. Velocities are for the γ ray of 37.13 keV. The coupling is eQVzz, for the ground level's tabulated quadrupole moment Q of −543 mb (Stone, IAEA, INDC(NDS)-0833, 2021). A site's number counts its element's sites in the structure's order.", "The isomer shift is against InSb, from the density at the nucleus by a straight line that is fitted to the measured shifts of 16 sites. In our tests that line put InSb itself at +0.47 mm/s, and not at zero. How well it ranks similar crystals hasn't been tested.", "Spin–orbit coupling is left out, which can move the gradients at and beside Bi, Sb and Te. In our tests it moved some heavy elements' by next to nothing, and Bi's in Bi₂Se₃ by over half."], "caution": "Some of these results are doubtful; see the notes after them.", "structure": {"cell": {"a": 7.212, "b": 4.16, "c": 7.217, "beta": 109.35}, "sites": [["Sc", "2m", 0.2451, 0, 0.7402], ["Sc", "2n", 0.2516, 0.5, 0.2581], ["Bi", "1a", 0, 0, 0], ["Sb", "1f", 0, 0.5, 0.5], ["Sb", "1g", 0.5, 0, 0.5], ["Te", "1e", 0.5, 0.5, 0]], "relaxed_in": "r²SCAN+rVV10", "starting_structure": "a calculated one from the Alexandria database"}, "values": {"sites": {"Sb1": {"isomer_shift_mm_per_s": 1.48, "quadrupole_coupling_mm_per_s": -0.14, "Vzz_1e21_V_per_m2": 0.31, "asymmetry": 0.5, "Vzz_axis": "at 46° to its shortest bond (to Sc)"}, "Sb2": {"isomer_shift_mm_per_s": 1.49, "quadrupole_coupling_mm_per_s": -0.16, "Vzz_1e21_V_per_m2": 0.36, "asymmetry": 0.71, "Vzz_axis": "at 24° to its shortest bond (to Sc)"}}, "mean_isomer_shift_mm_per_s": 1.49}, "ground_state": {"method": "r²SCAN+rVV10", "program": "dft", "energy_above_hull_meV_per_atom": 12, "magnetic_order": "none"}, "notes_on_the_results": {"notes": ["At Sb1, a coarser mesh of k-points changes the quadrupole coupling by 0.03 mm/s.", "At Sb2, a coarser mesh of k-points changes the quadrupole coupling by 0.04 mm/s.", "By Löwdin's projections, Sb1's valence shell holds 1.59 s and 4.10 p electrons, of which the p orbital along the axis of Vzz holds 1.37 electrons, and the two across it 1.36 each on average; Sb2's valence shell holds 1.60 s and 4.13 p electrons, of which the p orbital along the axis of Vzz holds 1.38 electrons, and the two across it 1.37 each on average. These counts move charge from anions to cations, so they compare only between sites with like neighbours, and to about 0.03 electron. In our tests an imbalance of under 0.2 electron followed the gradient poorly. In a few test crystals an s electron was worth about −19 mm/s of shift, and a p electron +1."]}, "run_times": {"this_property": ["r²SCAN+rVV10 single point with electric field gradients, 2 runs (8 atoms): 25 s (972 k-points) and 40 s (1,920 k-points) on 16 vCPUs (AMD EPYC).", "r²SCAN+rVV10 single point (8 atoms, 420 k-points): 18 s on 16 vCPUs (AMD EPYC).", "Together these used 22 vCPU-minutes."]}}